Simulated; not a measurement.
{"fragment": "SiOC(CH3)(CHC(CH3)(O))", "formula": "SiC5H7O2", "face": "CoSi₂(110)", "about": "Part of a network of reactions for the thermal atomic layer deposition of CoSi2 on itself. The slab was cut from the crystal at rev-vdW-DF2's lattice (a = 5.349 Å), and is 7.6 Å thick, with its lowest 60% of atoms held and Co and Si outermost. In rev-vdW-DF2 its surface energy is 16% above that of the lowest face that was tried, (111), at chemical potentials midway between those of the film's equilibria with its two neighbouring solids. In rev-vdW-DF2's tests of this slab with Cl, CO and an adatom, a finer k-mesh than the energies' moved an energy of adsorption by up to 0.03 eV (1.8%), a wider cell (where the site was the same) by 0.02 eV (1.3%), and more held layers by 0.03 eV (1.8%), where the percentages are of those energies' mean size.", "method": "Plane-wave PAW DFT. rev-vdW-DF2 made the structures and vibrations, from starts that learned potentials proposed, and r²SCAN+rVV10, optB88-vdW and RPBE are single points on those structures. optB88-vdW is close kin to rev-vdW-DF2, so their agreement shows little, and RPBE has no dispersion, so it binds large fragments too weakly. A star marks what is adsorbed. Each fragment is alone in its cell on a clean face, where a film that grows is crowded and rough. Energies are electronic, with no zero-point energy unless they say so. The slab is Co30Si60, with its lowest 54 atoms held, in a cell of 1.21 nm² by 25 Å, with a dipole correction. Its k-mesh is 2×2 shifted for structures and 3×3 shifted for energies, which are extrapolated from a Gaussian smearing of 0.2 eV. Each energy had a search for lower electronic states. rev-vdW-DF2's also tested for a magnet, and the other methods have spin only where it found one. Free molecules and solids were relaxed in rev-vdW-DF2 too, in cells and meshes of their own, and each method has one cutoff for them and the slab. Atoms count as bonded within 1.22 times the sum of their covalent radii plus 0.1 Å, and hollows of different stacking aren't told apart. Wavenumbers are with the slab held still, so by the reduced mass the stretch of a bond to one of its atoms is too low, by up to about half where that atom is much the lighter.", "search": "The learned potential PET-MAD relaxed 112 starts, which were made by docking it at random sites. It then tried 96 changes to the lowest. Another learned potential relaxed 144 more starts. DFT relaxed 5 of the proposed structures.", "known_errors": ["Against 9 binding energies of H, O and small molecules on Ru, Rh and Ir, derived from measurements, the mean absolute error was 0.33 eV (29% of the mean size) in rev-vdW-DF2, 0.49 (43%) in r²SCAN+rVV10, 0.33 (29%) in optB88-vdW and 0.29 (25%) in RPBE. In rev-vdW-DF2, all of them were too strong. RPBE's error is mostly that of NH₃ and two alkanes, which it binds too weakly or not at all. In rev-vdW-DF2, 7 differences between them of over 0.2 eV (0.61 on average) were 25% off, and 100% had the right sign. So rev-vdW-DF2 missed our pass mark (0.2 eV and 25%, with differences under 50% off and 85% right in sign). Trends between faces are barely tested. No measured case had a halogen, a precursor or a large ligand, or was on Mo or a compound.", "A random 75 early fragments were searched again, about three times as hard and from another seed. In rev-vdW-DF2 that found a state over 0.1 eV lower (3% of a mean formation energy) in 6 of them, by at most 0.8 eV. The larger ones among them had had about 50 to 65 starts on PET-MAD, where later ones have 112."], "first_starts_that_became_something_else_on_PET-MAD": {"cyclo[C(CH3)(CHC(CH3)(O))OSi]*": 21, "acac* + Si*": 7, "cyclo[C(CH3)CHC(CH3)OSiO]*": 4, "SiCH(C(CH3)(O))2*": 1, "others": 2}, "formation_energy_eV": {"reaction": "5 CH4(g) + 2 H2O(g) + SiH4(g) → SiOC(CH3)(CHC(CH3)(O))* + 10.5 H2(g)", "rev-vdW-DF2": 3.58, "r²SCAN+rVV10": 3.95, "optB88-vdW": 3.62, "RPBE": 5.84, "range": "2.26 eV, 53% of their mean size (0.37 eV without RPBE)", "signs": "agree"}, "in_rev-vdW-DF2": {"bonded": "C to 1 Co; O to 1 Si; Si to 2 Co and 4 Si", "bonds_to_the_slab_Å": {"C5–Co(s)": [2.11], "O6–Si(s)": [1.69], "Si15–Co(s)": [2.44, 2.56], "Si15–Si(s)": [2.58, 2.58, 2.6, 2.62]}, "own_bonds_Å": {"C1–C5": 1.53, "C5–O6": 1.47, "C5–C7": 1.5, "C7–C9": 1.35, "C9–C10": 1.49, "C9–O14": 1.38, "O14–Si15": 1.68}, "bader_charge_e": -0.85, "bader_charges_e": {"C1": 0.04, "C5": 0.25, "O6": -1.29, "C7": -0.04, "C9": 0.47, "C10": 0.04, "O14": -1.35, "Si15": 0.92}, "work_function_eV": {"clean": 5.09, "with_it": 4.63}, "d_band_centre_of_the_bonded_atoms_when_clean_eV": -1.17, "largest_move_of_a_slab_atom_Å": 0.43, "poses_and_their_eV_above_it_on_the_structures_mesh": [["C to 1 Co; O to 1 Si; Si to 2 Co and 4 Si", 0.0], ["C to 1 Co (×2); O to 1 Si (×2); C to 1 Si; Si to 1 Co and 2 Si", 0.02], ["O to 1 Si; C to 1 Co; C to 1 Si; Si to 2 Co and 4 Si", 0.12], ["C to 1 Co (×2); O to 1 Si; C to 1 Si; Si to 1 Co and 2 Si", 0.15], ["O to 1 Si; C to 1 Co; C to 1 Si; Si to 2 Co and 4 Si", 0.18]], "structure_Å": "C1 0.00 0.00 2.83; H2 0.93 -0.25 2.29; H3 -0.53 -0.93 3.08; H4 0.28 0.51 3.77; C5 -0.89 0.93 2.00; O6 -0.08 2.08 1.60; C7 -2.02 1.44 2.84; H8 -1.85 2.44 3.26; C9 -3.15 0.81 3.22; C10 -4.18 1.40 4.13; H11 -3.87 2.37 4.51; H12 -4.37 0.72 4.97; H13 -5.14 1.51 3.59; O14 -3.51 -0.43 2.74; Si15 -3.59 -0.67 1.08; Co(s) -1.44 0.03 0.18; Si(s) -0.62 2.33 0.02; Co(s) -5.81 -1.42 0.06; Si(s) -5.41 0.85 0.02; Si(s) -4.11 -2.98 0.05; Si(s) -3.10 1.65 -0.02; Si(s) -1.80 -2.21 0.02"}, "run_times": ["a search for a fragment's poses with the learned potential PET-MAD (105 atoms): 1,344 s on 16 vCPUs (AMD EPYC).", "relaxations with a learned potential, and not DFT (105 atoms): 30 s on one shared H100.", "rev-vdW-DF2 relaxation of a slab, 6 runs (90 to 105 atoms): 25 to 205 s each on 16 vCPUs (AMD EPYC, Intel Xeon).", "rev-vdW-DF2 single point on a slab, with a search for lower electronic states, 4 runs (90 to 105 atoms): 59 to 833 s each on 16 vCPUs (AMD EPYC, Intel Xeon).", "r²SCAN+rVV10 single point on a slab, with a search for lower electronic states, 2 runs (90 to 105 atoms): 132 to 343 s each on 16 vCPUs (AMD EPYC, Intel Xeon).", "optB88-vdW single point on a slab, with a search for lower electronic states, 2 runs (90 to 105 atoms): 115 to 154 s each on 16 vCPUs (Intel Xeon).", "RPBE single point on a slab, with a search for lower electronic states, 2 runs (90 to 105 atoms): 38 to 64 s each on 16 vCPUs (AMD EPYC, Intel Xeon).", "rev-vdW-DF2 force constants of an adsorbate by finite differences in the DFT code, 3 runs (105 atoms): 603 to 880 s each on 16 vCPUs (AMD EPYC, Intel Xeon)."]}